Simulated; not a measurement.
{"formula": "Cs3LaF7", "space_group": "Cm", "property": "orbital make-up of the electronic states", "method": {"name": "r²SCAN, with Löwdin's projections of the states", "program": "our DFT code", "known_error": "In our tests on 61 crystals, our DFT code and VASP agreed within 0.05 eV on a centre and 1 point on a share nine times in ten, but another choice of orbitals often changes a share by 10 to 60% of itself, and typically moves a centre by 0.1 eV, or by 0.3 for an early metal's d and 0.7 for a metal's p."}, "notes": ["Our DFT code projects the states on free atoms' orbitals, made orthogonal by Löwdin's method, and our own script averages over energy, so counts and shares are approximate.", "A shell's centre is the mean energy of the middle 80% of its filled states, over all its element's atoms, and its marks are the means around their 10% and 90% points. Its count includes its share of the bonds, so a formally empty shell has one too.", "What a shell has below the lowest energy that is counted, as in the 2s bands of N, O and F, is left out, so its count can be short.", "Energies are from the valence-band top, and states are counted down to −12 eV, or −17 for Cs 5p. A shell may have gaps between its marks, so its centre is a mean and needn't be a level. Weight in a distant band can pull a mark far out, and the centre too.", "The shares of the highest filled and the lowest empty state are means over any states that are degenerate with them. Those within 0.3 eV can differ, since a flatter band nearby can outweigh that state.", "The rest of the states lies in shells that aren't named, such as most elements' outer s, or in no orbital, as between the atoms. Most metals' empty p shells aren't projected on, so their neighbours' counts and shares take in part of that weight.", "The empty d shell of Cs isn't projected on, so the other atoms' shares take in part of that weight.", "The d shell of La is wide enough to take in part of the neighbours' states, so its weight in the filled states can be too high.", "The f shell of La is empty in the free atom, so its count is mixed in from other states, and its weight in the filled states depends much on the projection.", "These states are calculated without spin–orbit coupling, which would split Cs 5p.", "The remaining notes are on the crystal's structure and ground state.", "Where the moments lie on non-metals, the gap in r²SCAN can be far narrower than a hybrid functional's.", "r²SCAN can choose the wrong magnetic order, or give one to a crystal that really has none."], "caution": "The crystal's structure or ground state is in some doubt; see the notes after the results.", "structure": {"cell": {"a": 9.859, "b": 9.025, "c": 7.627, "beta": 125.84}, "sites": [["Cs", "2a", 0, 0, 0], ["Cs", "4b", -0.014, 0.2749, 0.4499], ["La", "2a", 0.4816, 0, 0.9439], ["F", "2a", 0.2421, 0, 0.5582], ["F", "2a", 0.326, 0, 0.084], ["F", "2a", 0.6406, 0, 0.8092], ["F", "4b", 0.1327, 0.313, 0.191], ["F", "4b", 0.3527, 0.2256, 0.7237]], "relaxed_in": "r²SCAN", "starting_structure": "a calculated one from the Alexandria database"}, "values": {"filled_shells": {"Cs 5p": {"electrons_per_atom": 5.9, "centre_eV": -4.73, "lower_mark_eV": -5.1, "upper_mark_eV": -3.8}, "La 5d": {"electrons_per_atom": 0.9, "centre_eV": -1.41, "lower_mark_eV": -3.1, "upper_mark_eV": -0.7}, "La 4f": {"electrons_per_atom": 0.2, "centre_eV": -0.63, "lower_mark_eV": -1.8, "upper_mark_eV": -0.2}, "F 2p": {"electrons_per_atom": 5.6, "centre_eV": -0.94, "lower_mark_eV": -2.5, "upper_mark_eV": -0.3}}, "shares_within_0.3_eV_of_the_valence_band_top_percent": {"F 2p": 92, "La 4f": 1, "the rest": 7}, "shares_within_0.3_eV_of_the_conduction_band_bottom_percent": {"F 2p": 98, "the rest": 2}, "shares_of_the_highest_filled_state_percent": {"F 2p": 89, "La 4f": 1, "the rest": 10}, "shares_of_the_lowest_empty_state_percent": {"F 2p": 98, "the rest": 2}, "other_spins_edge_below_the_valence_band_top_eV": 0.01, "other_spins_edge_above_the_conduction_band_bottom_eV": 5.71, "top_and_bottom_have_opposite_spins": false}, "ground_state": {"method": "r²SCAN", "program": "our DFT code", "energy_above_hull_meV_per_atom": 72, "magnetic_order": "ferromagnetic", "kind_of_order_is_decided_in_this_method": false}, "notes_on_the_results": {"notes": ["The highest energy at which Cs 5p holds most of the states is −4.42 eV, and the next band begins 0.75 eV above that.", "The remaining notes are on the crystal's structure and ground state.", "The crystal's relaxation moved far from the starting structure.", "The magnetic order is undecided, since the lowest states are too close to rank with confidence."]}, "run_times": {"this_property": ["Our DFT code, r²SCAN single point with density of states (11 atoms, 5×5×5 k-mesh, 900-point k-mesh for the density of states, spin-polarised): 3.8 min on 16 vCPUs (Intel Xeon)."]}}